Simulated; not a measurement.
{"molecule": "TaOCl2", "what": "How dichlorooxotantalum ionises, takes up an electron and breaks into ions, in the gas", "formula": "Cl2OTa", "about": "Each species is calculated as one molecule in vacuum, in its lowest form found. Molecules are chosen to fill series, and some have never been made.", "series": ["The ions of MOCl2, in the gas", "The ions of Ta(O)X2, in the gas", "The ions of TaOClₙ, in the gas", "Ions by the loss of O from MOCl2, in the gas", "Ions by the loss of O from Ta(O)X2, in the gas", "Ions by the loss of O from TaOClₙ, in the gas", "Ions by the loss of Cl from MOCl2, in the gas", "Ions by the loss of X from Ta(O)X2, in the gas", "Ions by the loss of Cl from TaOClₙ, in the gas"], "method": {"program": "PySCF 2.15.1, with density fitting. Our own code converges most of its orbitals, by direct minimisation, moves the atoms, and does some of its sums in a faster order.", "structures": "Relaxed in ωB97X-D3(BJ) and def2-TZVP (def2-SVP on C and H past 12 atoms), with core potentials beyond Kr, and with diffuse s and p functions for an anion. Differences of its forces gave the harmonic vibrations. Hirshfeld's charges and spins rest on spherical, spin-restricted Hartree–Fock atoms in their ground configurations, with fractional fillings.", "search": "A neutral's shapes, conformers and spins were searched with the learned potential OrbMol-v2, and then with DFT. Each ion was relaxed in its likely spins, first in def2-SVP, from the neutral's structure, from forms that the potential proposed and, with up to 8 atoms, from stretched and bent ones. It's the lowest form that any start reached, even if its bonds changed. Other isomers weren't searched for, and may lie lower.", "energies": "Differences of single points on those structures, with all electrons and scalar relativity (X2C), in x2c-TZVPPall with diffuse s, p and d functions (on H, x2c-TZVPall with a diffuse s). Each electronic state is the lowest found in ωB97X-D3(BJ), and the other methods start from it. Open shells are unrestricted, and so is a singlet where that was found to lower it. The main method is ωB97M-V, whose VV10 term is added after convergence, and B2GP-PLYP is a double hybrid. Each species has the spin that is lowest in ωB97M-V, unless all three other functionals put another lower. PBE0, and r²SCAN more so, tend to spread a hole or an extra electron too widely, which makes such ions too stable. An anion counts only if it holds its electron, in ωB97M-V and at its own structure, since the energy of one that doesn't depends on the basis.", "CCSD(T)": "On BHandHLYP's determinant of the same state, in x2c-QZVPPall with diffuse s to f functions (on H, x2c-TZVPPall with diffuse s and p). The empty orbitals are cut to the natural ones with fillings over about 10⁻⁴, and MP2 adds the rest. The valence is correlated, with the outer core of groups 1 to 12 and the filled d shell of groups 13 and 14. It isn't extrapolated to a complete basis.", "shared_terms": "Every method's value includes the same spin–orbit shift, from two-component X2C with Boettger's screening, in a split-valence basis, with 30% exact and 70% non-collinear Slater exchange, whose spin part is scaled where a transition metal's spin would otherwise change. In tests that scaling itself lowered a state by up to 0.14 eV (2% of an ionisation energy), and which states had it isn't recorded. The shift can also miss much of a degenerate level's lowering, which matters most in small radicals of heavy metals. Adiabatic values and thresholds are for 0 K, with the same unscaled zero-point energies. Vertical ones have none. An affinity is positive where the anion lies below the neutral.", "neutrals_whose_search_was_refined_in_PBE0-D3(BJ)_in_dft": ["TaOCl2", "TaCl2"]}, "checks_against_measurements": ["On 24 measured vertical ionisation energies of transition metals' compounds (d⁰ and d¹⁰ halides and oxides, metallocenes and two carbonyls), ωB97M-V is off by a mean of 0.22 eV (2.3%), which passes the limit of 5% that was set beforehand, as do its trends. It had no case like this one, so this counts as unchecked.", "On 23 measured adiabatic ionisation energies of transition metals' compounds (small oxides, carbonyls, Cp compounds and three monofluorides), ωB97M-V is off by a mean of 0.22 eV (2.9%), which passes the limit of 5% that was set beforehand, as do its trends. It had no case like this one, so this counts as unchecked.", "On 36 measured adiabatic electron affinities of transition metals' compounds (mostly oxides and carbonyls, with only two halides), ωB97M-V is off by a mean of 0.20 eV (9.8%), which passes the limit of 12% that was set beforehand, as do its trends. It had no case like this one, so this counts as unchecked.", "On 14 measured vertical detachment energies (two thirds of them of metal halides' closed-shell anions), ωB97M-V is off by a mean of 0.13 eV (2.7%), but that is too few to judge. It gave no value for 1 more. Its mean signed error is -2.0%, and its largest is 0.22 eV. Its differences between related molecules are 17% off, and 5 of the 5 that are clearly not zero have the right sign. The other methods' mean errors are PBE0-D3(BJ) 11.1% on 14, r²SCAN-D4 15.0% on 14, B2GP-PLYP-D3(BJ) 5.4% on 14, CCSD(T) 1.2% on 14.", "On 16 measured thresholds of dissociative ionisation (of halomethanes, three hydrides and three carbonyls), ωB97M-V is off by a mean of 0.25 eV (2.1%), which passes the limit of 3% that was set beforehand, as do its trends. It had no case like this one, so this counts as unchecked.", "Vertical affinities and the other thresholds have no check of their own."], "check_of_the_search": "120 of these molecules, of up to 25 atoms, were drawn at random and calculated again from other starts, with twice the search. Of 63 main-group ones, 59 kept their ionisation energies and adiabatic affinity within 0.05 eV (about 0.5% of an ionisation energy), and in 1 a value changed by over 0.2 eV or only one search found the ion. Of 57 with a transition metal, 54 kept their ionisation energies and adiabatic affinity within 0.05 eV (about 0.5% of an ionisation energy), and in none a value changed by over 0.2 eV or only one search found the ion.", "check_in_a_second_code": "Psi4 1.11 repeated ωB97M-V's single points for 56 small molecules drawn at random, from its own first guess and with no search for the electronic state. Of 99 adiabatic ionisation energies and affinities, 88 agree within 0.02 eV (about 0.2% of an ionisation energy, or 1% of an affinity), and 9 differ by over 0.1 eV. In 8 of those Psi4's total energies are the higher, as they would be if it stopped in a higher state. The median difference is 0.3 meV. ", "doubts": ["Some of these results are doubtful; see the notes after them."], "ionisation": {"vertical_ionisation_energy": {"eV": {"ωB97M-V": 9.17, "PBE0-D3(BJ)": 9.17, "r²SCAN-D4": 9.18, "B2GP-PLYP-D3(BJ)": 9.05, "CCSD(T)": 9.1}, "agreement": "They agree on its sign, and span 0.13 eV (1% of ωB97M-V's).", "of_which_eV": {"spin–orbit": 0.01}}, "adiabatic_ionisation_energy": {"eV": {"ωB97M-V": 8.73, "PBE0-D3(BJ)": 8.65, "r²SCAN-D4": 8.64, "B2GP-PLYP-D3(BJ)": 8.59, "CCSD(T)": 8.68}, "agreement": "They agree on its sign, and span 0.14 eV (2% of ωB97M-V's).", "of_which_eV": {"zero-point": 0.02, "spin–orbit": -0.01}}, "the_ion's_relaxation_from_the_neutral's_structure_in_ωB97M-V_eV": -0.44, "the_orbital_that_is_emptied_in_ωB97M-V": {"percent_on": {"Ta 5d": 66, "Ta 6s": 28}, "rms_radius_Å": 1.4, "without_that_electron_it_is_a": "singlet"}}, "attachment": {"vertical_electron_affinity": {"eV": {"ωB97M-V": 1.9, "PBE0-D3(BJ)": 1.75, "r²SCAN-D4": 1.66, "B2GP-PLYP-D3(BJ)": 1.83, "CCSD(T)": 1.92}, "agreement": "They agree on its sign, and span 0.26 eV (14% of ωB97M-V's).", "of_which_eV": {"spin–orbit": 0.04}}, "adiabatic_electron_affinity": {"eV": {"ωB97M-V": 1.95, "PBE0-D3(BJ)": 1.78, "r²SCAN-D4": 1.7, "B2GP-PLYP-D3(BJ)": 1.9, "CCSD(T)": 2.01}, "agreement": "They agree on its sign, and span 0.31 eV (16% of ωB97M-V's).", "of_which_eV": {"zero-point": 0.01, "spin–orbit": 0.03}}, "anion's_vertical_detachment_energy": {"eV": {"ωB97M-V": 2.05, "PBE0-D3(BJ)": 1.89, "r²SCAN-D4": 1.79, "B2GP-PLYP-D3(BJ)": 1.96, "CCSD(T)": 2.06}, "agreement": "They agree on its sign, and span 0.27 eV (13% of ωB97M-V's).", "of_which_eV": {"spin–orbit": 0.04}}, "the_ion's_relaxation_from_the_neutral's_structure_in_ωB97M-V_eV": -0.05, "the_extra_electron's_orbital_in_the_relaxed_anion_in_ωB97M-V": {"percent_on": {"Ta 5d": 60, "Ta 6s": 37}, "rms_radius_Å": 1.7, "without_that_electron_it_is_a": "doublet"}}, "breaking": {"a_threshold_is": "The least energy that an electron has to bring, for two parts at rest in their lowest forms. An ion can appear later than that, since no barrier or rate of breaking is calculated, and attachment happens only at the molecule's resonances, which aren't calculated either. A negative threshold means that the step gives out energy. To break a bond into neutrals or an ion pair, an electron usually has to excite the molecule first, which can take several eV more than the energy given. Only the breaks that are listed were calculated, and another, such as one within a ligand or the loss of H2 or HX, may need less.", "breaks": [{"parts": [{"species": "TaCl2", "name": "tantalum dichloride", "spins": {"TaCl2": "quartet", "TaCl2⁺": "triplet", "TaCl2⁻": "triplet"}, "in_ωB97M-V_eV": {"adiabatic ionisation energy": 7.72, "adiabatic electron affinity": 1.7}}, {"species": "O", "name": "oxygen atom", "spins": {"O": "triplet", "O⁺": "quartet", "O⁻": "doublet"}, "in_ωB97M-V_eV": {"adiabatic ionisation energy": 13.79, "adiabatic electron affinity": 1.47}}], "thresholds": [{"bond dissociation energy at 0 K": "TaOCl2 → TaCl2 + O", "eV": {"ωB97M-V": 8.04, "PBE0-D3(BJ)": 7.9, "r²SCAN-D4": 8.24, "B2GP-PLYP-D3(BJ)": 8.27, "CCSD(T)": 8.14}, "agreement": "They agree on its sign, and span 0.37 eV (5% of ωB97M-V's).", "of_which_eV": {"zero-point": -0.09, "spin–orbit": 0.03}}, {"dissociative ionisation": "e⁻ + TaOCl2 → TaCl2⁺ + O + 2 e⁻", "eV": {"ωB97M-V": 15.76, "PBE0-D3(BJ)": 15.66, "r²SCAN-D4": 15.93, "B2GP-PLYP-D3(BJ)": 15.97, "CCSD(T)": 15.96}, "agreement": "They agree on its sign, and span 0.31 eV (2% of ωB97M-V's).", "of_which_eV": {"zero-point": -0.07, "spin–orbit": -0.08}, "dissociation_energy_of_TaOCl2⁺_into_these_in_ωB97M-V_eV": 7.03}, {"dissociative ionisation": "e⁻ + TaOCl2 → TaCl2 + O⁺ + 2 e⁻", "eV": {"ωB97M-V": 21.82, "PBE0-D3(BJ)": 21.73, "r²SCAN-D4": 21.92, "B2GP-PLYP-D3(BJ)": 21.92, "CCSD(T)": 21.64}, "agreement": "They agree on its sign, and span 0.28 eV (1% of ωB97M-V's).", "of_which_eV": {"zero-point": -0.09, "spin–orbit": 0.03}, "dissociation_energy_of_TaOCl2⁺_into_these_in_ωB97M-V_eV": 13.09}, {"dissociative attachment": "e⁻ + TaOCl2 → TaCl2⁻ + O", "eV": {"ωB97M-V": 6.34, "PBE0-D3(BJ)": 6.55, "r²SCAN-D4": 7.04, "B2GP-PLYP-D3(BJ)": 6.71, "CCSD(T)": 6.52}, "agreement": "They agree on its sign, and span 0.70 eV (11% of ωB97M-V's).", "of_which_eV": {"zero-point": -0.09, "spin–orbit": -0.03}, "dissociation_energy_of_TaOCl2⁻_into_these_in_ωB97M-V_eV": 8.29}, {"dissociative attachment": "e⁻ + TaOCl2 → TaCl2 + O⁻", "eV": {"ωB97M-V": 6.57, "PBE0-D3(BJ)": 6.53, "r²SCAN-D4": 6.75, "B2GP-PLYP-D3(BJ)": 6.89, "CCSD(T)": 6.74}, "agreement": "They agree on its sign, and span 0.36 eV (5% of ωB97M-V's).", "of_which_eV": {"zero-point": -0.09, "spin–orbit": 0.03}, "dissociation_energy_of_TaOCl2⁻_into_these_in_ωB97M-V_eV": 8.52}, {"ion pair": "e⁻ + TaOCl2 → TaCl2⁺ + O⁻ + e⁻", "eV": {"ωB97M-V": 14.29, "PBE0-D3(BJ)": 14.29, "r²SCAN-D4": 14.44, "B2GP-PLYP-D3(BJ)": 14.6, "CCSD(T)": 14.57}, "agreement": "They agree on its sign, and span 0.31 eV (2% of ωB97M-V's).", "of_which_eV": {"zero-point": -0.07, "spin–orbit": -0.08}}]}, {"parts": [{"species": "TaOCl", "name": "chlorooxotantalum", "spins": {"TaOCl": "singlet", "TaOCl⁺": "doublet", "TaOCl⁻": "doublet"}, "in_ωB97M-V_eV": {"adiabatic ionisation energy": 7.93, "adiabatic electron affinity": 1.77}}, {"species": "Cl", "name": "chlorine atom", "spins": {"Cl": "doublet", "Cl⁺": "triplet", "Cl⁻": "singlet"}, "in_ωB97M-V_eV": {"adiabatic ionisation energy": 12.99, "adiabatic electron affinity": 3.59}}], "thresholds": [{"bond dissociation energy at 0 K": "TaOCl2 → TaOCl + Cl", "eV": {"ωB97M-V": 5.34, "PBE0-D3(BJ)": 5.36, "r²SCAN-D4": 5.45, "B2GP-PLYP-D3(BJ)": 5.41, "CCSD(T)": 5.34}, "agreement": "They agree on its sign, and span 0.11 eV (2% of ωB97M-V's).", "of_which_eV": {"zero-point": -0.04}}, {"dissociative ionisation": "e⁻ + TaOCl2 → TaOCl⁺ + Cl + 2 e⁻", "eV": {"ωB97M-V": 13.22, "PBE0-D3(BJ)": 13.15, "r²SCAN-D4": 13.23, "B2GP-PLYP-D3(BJ)": 13.12, "CCSD(T)": 13.14}, "agreement": "They agree on its sign, and span 0.11 eV (1% of ωB97M-V's).", "of_which_eV": {"zero-point": -0.03, "spin–orbit": -0.05}, "dissociation_energy_of_TaOCl2⁺_into_these_in_ωB97M-V_eV": 4.49}, {"dissociative ionisation": "e⁻ + TaOCl2 → TaOCl + Cl⁺ + 2 e⁻", "eV": {"ωB97M-V": 18.3, "PBE0-D3(BJ)": 18.31, "r²SCAN-D4": 18.45, "B2GP-PLYP-D3(BJ)": 18.27, "CCSD(T)": 18.21}, "agreement": "They agree on its sign, and span 0.24 eV (1% of ωB97M-V's).", "of_which_eV": {"zero-point": -0.04}, "dissociation_energy_of_TaOCl2⁺_into_these_in_ωB97M-V_eV": 9.57}, {"dissociative attachment": "e⁻ + TaOCl2 → TaOCl⁻ + Cl", "eV": {"ωB97M-V": 3.36, "PBE0-D3(BJ)": 3.49, "r²SCAN-D4": 3.58, "B2GP-PLYP-D3(BJ)": 3.47, "CCSD(T)": 3.3}, "agreement": "They agree on its sign, and span 0.28 eV (8% of ωB97M-V's).", "of_which_eV": {"zero-point": -0.05, "spin–orbit": -0.22}, "dissociation_energy_of_TaOCl2⁻_into_these_in_ωB97M-V_eV": 5.31}, {"dissociative attachment": "e⁻ + TaOCl2 → TaOCl + Cl⁻", "eV": {"ωB97M-V": 1.72, "PBE0-D3(BJ)": 1.8, "r²SCAN-D4": 1.84, "B2GP-PLYP-D3(BJ)": 1.86, "CCSD(T)": 1.77}, "agreement": "They agree on its sign, and span 0.14 eV (8% of ωB97M-V's).", "of_which_eV": {"zero-point": -0.04}, "dissociation_energy_of_TaOCl2⁻_into_these_in_ωB97M-V_eV": 3.63}, {"ion pair": "e⁻ + TaOCl2 → TaOCl⁺ + Cl⁻ + e⁻", "eV": {"ωB97M-V": 9.64, "PBE0-D3(BJ)": 9.63, "r²SCAN-D4": 9.66, "B2GP-PLYP-D3(BJ)": 9.61, "CCSD(T)": 9.61}, "agreement": "They agree on its sign, and span 0.05 eV (1% of ωB97M-V's).", "of_which_eV": {"zero-point": -0.03, "spin–orbit": -0.01}}]}], "notes": ["In ωB97M-V the lowest dissociative ionisation here is e⁻ + TaOCl2 → TaOCl⁺ + Cl + 2 e⁻, at 13.22 eV. It's the lowest in the other methods too.", "In ωB97M-V the lowest dissociative attachment here is e⁻ + TaOCl2 → TaOCl + Cl⁻, at 1.72 eV. It's the lowest in the other methods too."]}, "structures": [{"species": "TaOCl2", "spin": "doublet", "⟨S²⟩_in_ωB97M-V": 0.75, "in_ωB97X-D3(BJ)": {"parts": [{"part": "Ta", "count": 1, "Hirshfeld_charge_e": 0.68, "Hirshfeld_spin": 0.98}, {"part": "O", "count": 1, "distances_Å": {"Ta–O": 1.701}, "Hirshfeld_charge_e": -0.37, "Hirshfeld_spin": -0.01}, {"part": "Cl", "count": 2, "distances_Å": {"Ta–Cl": 2.296}, "Hirshfeld_charge_e": -0.15, "Hirshfeld_spin": 0.01}], "angles_degrees": {"Cl–Ta–Cl": [131], "Cl–Ta–O": [115]}, "zero_point_energy_eV": 0.138, "harmonic_wavenumbers_cm⁻¹": "45 100 214 393 426 1042", "atoms_Å": "Ta 0.000 0.000 0.000; O -0.431 -0.063 -1.644; Cl 1.694 1.472 0.487; Cl -1.220 -1.392 1.359"}}, {"species": "TaOCl2⁺", "spin": "singlet", "spins_relaxed": ["singlet", "triplet"], "starts_relaxed": {"by the learned potential": 24, "by DFT": 9}, "in_ωB97X-D3(BJ)": {"parts": [{"part": "Ta", "count": 1, "Hirshfeld_charge_e": 1.16}, {"part": "O", "count": 1, "distances_Å": {"Ta–O": 1.672}, "Hirshfeld_charge_e": -0.25}, {"part": "Cl", "count": 2, "distances_Å": {"Ta–Cl": 2.216}, "Hirshfeld_charge_e": 0.04}], "angles_degrees": {"Cl–Ta–Cl": [109], "Cl–Ta–O": [106]}, "zero_point_energy_eV": 0.161, "harmonic_wavenumbers_cm⁻¹": "113 187 245 470 476 1100", "atoms_Å": "Ta 0.000 0.000 0.000; O -0.496 -0.001 -1.597; Cl 0.613 2.080 0.456; Cl -1.787 -0.515 1.205"}}, {"species": "TaOCl2⁻", "spin": "singlet", "spins_relaxed": ["singlet", "triplet"], "electronic_energies_of_other_low_spins_over_this_one_eV": {"triplet": {"ωB97M-V": 0.32, "PBE0-D3(BJ)": 0.15, "r²SCAN-D4": 0.14, "B2GP-PLYP-D3(BJ)": 0.39}}, "starts_relaxed": {"by the learned potential": 40, "by DFT": 16}, "in_ωB97X-D3(BJ)": {"parts": [{"part": "Ta", "count": 1, "Hirshfeld_charge_e": 0.1}, {"part": "O", "count": 1, "distances_Å": {"Ta–O": 1.722}, "Hirshfeld_charge_e": -0.47}, {"part": "Cl", "count": 2, "distances_Å": {"Ta–Cl": 2.352}, "Hirshfeld_charge_e": -0.31}], "angles_degrees": {"Cl–Ta–Cl": [136], "Cl–Ta–O": [112]}, "zero_point_energy_eV": 0.129, "harmonic_wavenumbers_cm⁻¹": "89 96 208 338 363 988", "atoms_Å": "Ta 0.000 0.000 0.000; O -0.308 -0.173 -1.685; Cl 1.660 1.607 0.439; Cl -1.343 -1.428 1.299"}}], "notes_on_the_results": {"doubts": ["CCSD(T) is unsure, since its triples move it by 0.62 eV for e⁻ + TaOCl2 → TaCl2 + O⁺ + 2 e⁻.", "The methods disagree on the spin of TaCl2: the doublet is lower in ωB97M-V, by up to 0.03 eV. The relaxed TaCl2 is taken as the quartet in every method.", "The methods disagree on the spin of TaCl2⁻: the singlet is lower in r²SCAN-D4, by up to 0.10 eV. The relaxed TaCl2⁻ is taken as the triplet in every method.", "The methods disagree on the spin of TaOCl: the triplet is lower in PBE0-D3(BJ), by up to 0.03 eV. The relaxed TaOCl is taken as the singlet in every method.", "In ωB97M-V, TaOCl is a mixture of spins (⟨S²⟩ is 0.64, against 0.00 for a pure singlet), and no energy is corrected for that.", "The run of TaOCl with spin–orbit coupling didn't converge in its own spin, so its values lack that shift."]}, "run_times": ["ωB97X-D3(BJ) relaxations of a neutral species, with its vibrations, and its single points in four functionals and with spin–orbit coupling, and its ions at that structure, its Hartree–Fock orbitals and its dipole in small fields, in PySCF, 5 runs (1 to 4 atoms): 20 to 706 s each on 4 vCPUs (AMD EPYC).", "CCSD(T) in a quadruple-zeta basis, in PySCF, 6 runs (4 atoms): 101 to 668 s each on 16 vCPUs (AMD EPYC).", "search over the ions' shapes, conformers and spins, with the learned potential OrbMol-v2, 3 runs (3 to 4 atoms): 21 to 32 s each on 4 vCPUs (AMD EPYC).", "ωB97X-D3(BJ) relaxations of a cation, with its vibrations, and its single points in four functionals and with spin–orbit coupling, in PySCF, 5 runs (1 to 4 atoms): 7 to 596 s each on 4 vCPUs (AMD EPYC).", "ωB97X-D3(BJ) relaxations of an anion, with its vibrations, and its single points in four functionals and with spin–orbit coupling, in PySCF, 5 runs (1 to 4 atoms): 10 to 954 s each on 4 vCPUs (AMD EPYC).", "CCSD(T) in a quadruple-zeta basis, in PySCF, 9 runs (3 atoms): 155 to 913 s each on 8 vCPUs (AMD EPYC, Intel Xeon).", "CCSD(T) in a quadruple-zeta basis, in PySCF, 6 runs (1 atoms): 5 to 10 s each on 4 vCPUs (AMD EPYC).", "search over shapes, conformers and spins, with the learned potential OrbMol-v2 (3 atoms): 11 s on 4 vCPUs (AMD EPYC)."]}